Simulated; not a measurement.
{"formula": "Hf3TiAs4", "space_group": "P3m1", "property": "electric field gradients and quadrupole couplings", "method": {"name": "r²SCAN", "program": "dft", "known_error": "In our tests on 74 crystals, 83 quadrupole couplings of various elements lay typically 10% from the measured ones, and within 25% four times in five, though small ones can be far off."}, "notes": ["The gradients are for atoms at rest. Vzz is the tensor's principal value of largest size. A coupling is the size of eQVzz/h, for the isotope's tabulated quadrupole moment Q (Stone, IAEA, INDC(NDS)-0833, 2021). A site's number counts its element's sites in the structure's order.", "Spin–orbit coupling is left out, which can move the gradients at and beside Hf. In our tests it moved some heavy elements' by next to nothing, and Bi's in Bi₂Se₃ by over half."], "caution": "Some of these results are doubtful; see the notes after them.", "values": {"sites": {"Hf1": {"Vzz_1e21_V_per_m2": -7.66, "asymmetry": 0.0, "isotope": "177Hf", "quadrupole_coupling_size_MHz": 624, "highest_NQR_line_MHz": 134}, "Hf2": {"Vzz_1e21_V_per_m2": -8.08, "asymmetry": 0.0, "isotope": "177Hf", "quadrupole_coupling_size_MHz": 659, "highest_NQR_line_MHz": 141}, "Hf3": {"Vzz_1e21_V_per_m2": -7.8, "asymmetry": 0.0, "isotope": "177Hf", "quadrupole_coupling_size_MHz": 636, "highest_NQR_line_MHz": 136}, "Ti": {"Vzz_1e21_V_per_m2": -1.97, "asymmetry": 0.0, "isotope": "49Ti", "quadrupole_coupling_size_MHz": 11.8, "highest_NQR_line_MHz": 2.52}, "As1": {"Vzz_1e21_V_per_m2": -0.72, "asymmetry": 0.0, "Vzz_axis": "along c", "isotope": "75As", "quadrupole_coupling_size_MHz": 5.39, "highest_NQR_line_MHz": 2.69}, "As2": {"Vzz_1e21_V_per_m2": -0.25, "asymmetry": 0.0, "Vzz_axis": "along c", "isotope": "75As", "quadrupole_coupling_size_MHz": 1.89, "highest_NQR_line_MHz": 0.947}, "As3": {"Vzz_1e21_V_per_m2": 2.66, "asymmetry": 0.0, "Vzz_axis": "along c", "isotope": "75As", "quadrupole_coupling_size_MHz": 20.0, "highest_NQR_line_MHz": 10.0}, "As4": {"Vzz_1e21_V_per_m2": 2.85, "asymmetry": 0.0, "Vzz_axis": "along c", "isotope": "75As", "quadrupole_coupling_size_MHz": 21.4, "highest_NQR_line_MHz": 10.7}}}, "structure": {"cell": {"a": 3.76, "c": 12.523}, "sites": [["Hf", "1a", 0, 0, 0], ["Hf", "1a", 0, 0, 0.2704], ["Hf", "1b", "1/3", "2/3", 0.5125], ["Ti", "1b", "1/3", "2/3", 0.773], ["As", "1a", 0, 0, 0.6465], ["As", "1b", "1/3", "2/3", 0.1354], ["As", "1c", "2/3", "1/3", 0.3912], ["As", "1c", "2/3", "1/3", 0.879]], "relaxed_in": "r²SCAN", "starting_structure": "a calculated one from the Open Quantum Materials Database"}, "ground_state": {"method": "r²SCAN", "program": "dft", "energy_above_hull_meV_per_atom": 1, "magnetic_order": "none"}, "notes_on_the_results": {"notes": ["By Löwdin's projections, As1's p orbital along the axis of Vzz holds 1.32 electrons, and the two across it 1.29 each on average; As3's p orbital along the axis of Vzz holds 1.28 electrons, and the two across it 1.30 each on average; As4's p orbital along the axis of Vzz holds 1.30 electrons, and the two across it 1.31 each on average. These counts move charge from anions to cations, so they compare only between sites with like neighbours, and to about 0.03 electron. In our tests an imbalance of under 0.2 electron followed the gradient poorly.", "At Hf1, Hf2, Hf3 and Ti, a coarser mesh of k-points may change the gradient by up to a quarter, or by 0.04 × 10²¹ V/m² where it is small."]}, "run_times": {"this_property": ["r²SCAN single point with electric field gradients, 2 runs (8 atoms): 22 s (1,445 k-points) and 34 s (3,388 k-points) on 16 vCPUs (AMD EPYC).", "r²SCAN single point (8 atoms, 676 k-points): 37 s on 4 vCPUs (AMD EPYC).", "Together these used 17 vCPU-minutes."]}}